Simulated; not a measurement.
{"formula": "Ba2Bi2O5", "space_group": "P2_1/c", "property": "Seebeck coefficient against doping and temperature", "of": {"carriers": "holes"}, "method": {"name": "Boltzmann equation at a constant relaxation time, on HSE06's bands with spin–orbit coupling, as our own script fitted them to its levels and r²SCAN's", "program": "The DFT code and BoltzTraP2 26.3.1", "known_error": "In our only tests with gaps over 1 eV in r²SCAN, on three oxides and TiCoSb, whose gaps reach 2.2 eV, it fell short of all 14 measured coefficients, typically by a third."}, "notes": ["BoltzTraP2 interpolated the bands from 187 k-points that symmetry leaves distinct, and misses further points near the edges by about 1 meV.", "Each mass is that of one parabolic band with as many holes and the same conductivity or Seebeck coefficient.", "The values without an axis are for grains of all orientations side by side. In so low a symmetry the axes are the conductivity's principal ones, which are found anew at each doping and temperature.", "While one sign of carrier conducts, the coefficient depends on how the relaxation time changes with energy, and not on its length. The second set of values has scattering in proportion to the density of states, which in doped crystals missed measurements by more, nearly always falling short, and sometimes had the wrong sign.", "The highest power factor is sought among the dopings of 10¹⁷ to 10²¹ per cm³ that give the coefficient the carriers' own sign, and leave the Fermi level within 0.5 eV of the gap.", "Doping only moves the Fermi level in the static crystal's bands, which is crude at 10²¹ per cm³. Phonon drag and polarons are left out, and whether the crystal can be so doped or so heated isn't calculated.", "The remaining notes are on the crystal's structure and ground state.", "With spin–orbit coupling a gap in r²SCAN is usually too narrow, so it needn't be nearer the real one than the gap without."], "structure": {"cell": {"a": 7.415, "b": 7.545, "c": 6.166, "beta": 100.36}, "sites": [["Ba", "4e", 0.3662, 0.0758, 0.2245], ["Bi", "4e", 0.1295, 0.6199, 0.2298], ["O", "2a", 0, 0, 0], ["O", "4e", 0.3091, 0.7316, 0.961], ["O", "4e", 0.3139, 0.0875, 0.7569]], "relaxed_in": "r²SCAN", "starting_structure": "a calculated one from the Materials Project"}, "values": {"net_doping_per_cm3": [1e+18, 1e+19, 1e+20, 1e+21], "seebeck_coefficient_microvolt_per_K": {"300 K": [578, 382, 204, 83], "600 K": [698, 500, 306, 134], "900 K": [748, 549, 352, 162]}, "seebeck_coefficient_with_scattering_by_density_of_states_microvolt_per_K": {"300 K": [489, 293, 117, 40], "600 K": [605, 408, 218, 76], "900 K": [673, 475, 281, 110]}, "seebeck_coefficient_by_axis_microvolt_per_K": {"best conducting": {"300 K": [583, 387, 210, 78], "600 K": [692, 494, 300, 159], "900 K": [777, 578, 381, 188]}, "second": {"300 K": [593, 400, 231, 96], "600 K": [730, 532, 337, 119], "900 K": [732, 534, 336, 140]}, "third": {"300 K": [552, 352, 155, 52], "600 K": [638, 440, 247, 89], "900 K": [695, 496, 300, 120]}}, "conductivity_over_relaxation_time_1e18_per_ohm_m_s": {"300 K": [0.017, 0.17, 1.6, 13], "600 K": [0.014, 0.14, 1.3, 12], "900 K": [0.011, 0.11, 1.1, 10]}, "conductivity_over_relaxation_time_by_axis_1e18_per_ohm_m_s": {"best conducting": {"300 K": [0.022, 0.21, 2.1, 17], "600 K": [0.018, 0.18, 1.7, 16], "900 K": [0.016, 0.16, 1.6, 15]}, "second": {"300 K": [0.016, 0.16, 1.6, 17], "600 K": [0.016, 0.16, 1.6, 15], "900 K": [0.014, 0.14, 1.4, 12]}, "third": {"300 K": [0.013, 0.13, 1.1, 4.5], "600 K": [0.0072, 0.072, 0.66, 3.8], "900 K": [0.0046, 0.046, 0.44, 3.1]}}, "fermi_level_below_the_valence_band_top_eV": {"300 K": [-0.1, -0.04, 0.03, 0.14], "600 K": [-0.28, -0.16, -0.04, 0.12], "900 K": [-0.48, -0.31, -0.12, 0.08]}, "conductivity_mass_in_electron_masses": {"300 K": [1.7, 1.7, 1.8, 2.2], "600 K": [2.0, 2.0, 2.1, 2.4], "900 K": [2.5, 2.5, 2.5, 2.8]}, "seebeck_mass_in_electron_masses": {"300 K": [1.9, 1.9, 2.1, 2.9], "600 K": [2.4, 2.4, 2.5, 2.6], "900 K": [2.4, 2.4, 2.4, 2.3]}, "highest_power_factor_over_relaxation_time_1e10_W_per_m_K2_s": {"300 K": 9.3, "600 K": 22, "900 K": 27}, "doping_at_that_power_factor_per_cm3": {"300 K": 7e+20, "600 K": 7e+20, "900 K": 8e+20}, "seebeck_coefficient_at_that_power_factor_microvolt_per_K": {"300 K": 102, "600 K": 156, "900 K": 178}, "gap_of_these_bands_eV": 2.81}, "ground_state": {"method": "r²SCAN", "program": "dft", "energy_above_hull_meV_per_atom": 0, "magnetic_order": "none"}, "notes_on_the_results": {"notes": ["The bands are r²SCAN's, corrected by a fit to HSE06's own levels at 36 k-points. Near the edges the fit misses a point that is left out of it by about 2 meV, on average.", "The bands have a gap of 2.81 eV, against a gap of 2.21 eV in r²SCAN with spin–orbit coupling.", "Within 0.3 eV of their top, the valence bands have maxima at Γ (one valley), at the zone-boundary point k = (0.5, 0, 0) (one valley, 0.06 eV lower) and at a point near k = (0.19, 0, 0) (2 valleys, 0.11 eV lower). Here k is in the reciprocal axes of the conventional cell. Valleys with a barrier of under 15 meV between them count as one.", "The remaining notes are on the crystal's structure and ground state.", "Without spin–orbit coupling, a wide gap in r²SCAN of an oxide of Bi is typically within about 10% of the measured edge of absorption."]}, "run_times": {"this_property": ["r²SCAN+SOC single point with band energies, 6 runs (18 atoms, 36 k-points): from 66 s (bands at 34 k-points) to 5.8 min (bands at 68 k-points) on 16 vCPUs (AMD EPYC), summing to 18 min.", "Gaussian-process model of a hybrid's correction to the bands, 3 runs: 1 s each on 4 vCPUs (Intel Xeon), summing to 3 s.", "HSE06+SOC single point with band energies, 3 runs (18 atoms, 12 k-points, light settings): from 6.8 min (bands at 9 k-points) to 8.8 min (bands at 12 k-points) on 32 vCPUs (AMD EPYC), summing to 22 min.", "BoltzTraP2, band interpolation and Boltzmann transport (18 atoms, 6 bands, 187 irreducible k-points): 3 s on 4 vCPUs (Intel Xeon).", "BoltzTraP2, band interpolation and search for valleys (18 atoms, 6 bands, 187 irreducible k-points): 2 s on 4 vCPUs (Intel Xeon).", "Together these used 17 vCPU-hours."]}}